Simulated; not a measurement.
{"formula": "MgPt7Sn2P2", "space_group": "I4/mmm", "property": "plasma frequency and Fermi velocity", "method": {"name": "r²SCAN", "program": "The DFT code and BoltzTraP2 26.3.1", "known_error": "In our tests on 28 metals, its plasma frequencies missed the measured ones by 13% in the median and were mostly too high, most of all in the magnets Fe and FeSn, at 1.7 and 2.6 times the measured."}, "notes": ["BoltzTraP2 interpolated the bands from 1596 irreducible k-points. The sums over the Fermi surface are at 300 K, without spin–orbit coupling. The plasma frequency is Drude's, unscreened. All electrons are taken to have one mean free path λ, which isn't calculated. Correlations that make electrons heavier are left out."], "values": {"plasma_frequency_eV": 4.34, "rms_fermi_velocity_1e5_m_per_s": 5.21, "resistivity_times_mean_free_path_1e-16_ohm_m2": 16.0, "lowest_plasma_frequency_eV": 3.25, "highest_plasma_frequency_eV": 4.8, "resistivity_times_mean_free_path_along_best_axis_1e-16_ohm_m2": 13.6, "resistivity_times_mean_free_path_along_worst_axis_1e-16_ohm_m2": 24.8}, "structure": {"cell": {"a": 3.858, "c": 29.507}, "sites": [["Mg", "2a", 0, 0, 0], ["Pt", "2b", 0, 0, 0.5], ["Pt", "4e", 0, 0, 0.3065], ["Pt", "8g", 0, 0.5, 0.0708], ["Sn", "4e", 0, 0, 0.2121], ["P", "4e", 0, 0, 0.3846]], "relaxed_in": "r²SCAN", "starting_structure": "a calculated one from the Alexandria database"}, "ground_state": {"method": "r²SCAN", "program": "dft", "energy_above_hull_meV_per_atom": 60, "magnetic_order": "none"}, "notes_on_the_results": {"notes": ["The plasma frequency is 4.80 eV in the ab plane and 3.25 along c, with a root mean square of 4.34. On their own k-mesh, these sums have 0.49 states per eV and atom at the Fermi level.", "The resistivity times λ is 13.6 × 10⁻¹⁶ Ω m² in the ab plane and 24.8 along c, with a harmonic mean of 16.0."]}, "run_times": {"this_property": ["r²SCAN single point with band energies (12 atoms, 200 k-points, bands at 45 k-points): 27 s on 4 vCPUs (AMD EPYC).", "r²SCAN single point with band energies, 9 runs (12 atoms, 200 k-points): from 11 s (bands at 119 k-points) to 35 s (bands at 798 k-points) on 16 vCPUs (AMD EPYC), summing to 3.7 min.", "BoltzTraP2, band interpolation and Boltzmann transport, 5 runs (12 atoms, 9 bands): from 6 s (45 irreducible k-points) to 33 s (1,596 irreducible k-points) on 4 vCPUs (AMD EPYC), summing to 73 s.", "Together these used 66 vCPU-minutes."]}}